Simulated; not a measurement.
{"formula": "Cr5B3", "space_group": "I4/mcm", "property": "a structure, formation energy and energy above competing phases from up to four learned potentials", "method": {"name": "a look by learned potentials, starting from the crystal as relaxed in r²SCAN", "program": "UPET 0.3.1; MACE 0.3.16; ASE 3.30", "run_in": "the learned potential PET-OMATPES", "as_run": ["Learned potentials relaxed the crystal again, with its symmetry kept, so the structure and all values here come from their relaxations and not from DFT's. They give no moments and no gap. This is PET-OMATPES's structure."], "in_general": "Up to four learned potentials, and not DFT, relax the crystal, its elements and its likeliest competing phases: PET-MAD 1.6 and PET-OMATPES, which learned r²SCAN, and PET-OMat and MACE-MPA-0, which learned PBE. The first that suits it gives the values. None has dispersion or tells magnetic orders apart. For nine in ten dense, nonmagnetic crystals, volume was within 1% of r²SCAN's, and energy above competing phases within 25 meV per atom. ASE relaxes each structure, and our own scripts compare their energies. A gas is taken as a solid, with a fixed correction to r²SCAN's gas in the potentials that learned that functional.", "caveats": ["In our tests against r²SCAN, PET-OMATPES's formation energies were typically 0.2 eV too low for each Cr (with a scatter of 0.15)."]}, "notes": ["potential | learned from | space group | volume (Å³ per atom) | formation energy (eV per atom) | height above the lowest mixture (meV per atom)", "In our tests against r²SCAN, PET-OMATPES's formation energies were typically 0.2 eV too low for each Cr (with a scatter of 0.15).", "Fixed settings of the potentials' relaxations of a crystal and its competing phases, unless a run says otherwise: BFGS moves the atoms and the cell together, in steps of up to 0.15 Å, until the forces are under 0.003 eV/Å or ten energies in a row lie within 0.04 meV per atom. It stops after 300 steps, or fewer in a cell of over 20 atoms, and has then settled only if its energy moved by under 2 meV per atom in the last fifth of those steps."], "caution": "Some of these results are doubtful; see the notes after them.", "structure": {"cell": {"a": 5.41, "c": 9.862}, "sites": [["Cr", "4c", 0, 0, 0], ["Cr", "16l", 0.1714, 0.6714, 0.1459], ["B", "4a", 0, 0, 0.25], ["B", "8h", 0.3819, 0.8819, 0]], "relaxed_in": "r²SCAN", "starting_structure": "a calculated one from the Materials Project"}, "values": {"volume_in_a_learned_potential_at_its_own_relaxed_structure_in_Å³_per_atom": 9.04, "formation_energy_in_a_learned_potential_at_its_own_relaxed_structures_in_eV_per_atom": -0.431, "energy_above_competing_phases_in_a_learned_potential_at_its_own_relaxed_structures_in_meV_per_atom": -12}, "notes_on_the_results": {"notes": ["Learned potentials relaxed the crystal again, with its symmetry kept, so the structure and all values here come from their relaxations and not from DFT's. They give no moments and no gap. This is PET-OMATPES's structure.", "Relaxed Cr₅B₃: space group I4/mcm, 16 atoms in the primitive cell, 9.04 Å³ per atom, 6.71 g/cm³", "{\"group\": \"I4/mcm\", \"cell\": {\"a\": 5.411, \"c\": 9.882}, \"sites\": [[\"Cr\", \"4c\", 0, 0, 0], [\"Cr\", \"16l\", 0.1712, 0.6712, 0.1461], [\"B\", \"4a\", 0, 0, 0.25], [\"B\", \"8h\", 0.382, 0.882, 0]]}", "Neighbours: Cr1 has 6 B (4 at 2.16 and 2 at 2.47 Å) and 8 Cr at 2.47 Å [CrB₆ octahedron, uneven bonds]. Cr2 has 5 B (2 at 2.15, 1 at 2.16 and 2 at 2.25 Å) and 11 Cr at 2.38 to 2.89 Å. B1 has 10 Cr (8 at 2.25 and 2 at 2.47 Å). B2 has 1 B at 1.81 Å and 8 Cr (4 at 2.15 and 4 at 2.16 Å).", "PET-OMATPES | r²SCAN | I4/mcm | 9.04 | −0.431 | −12", "PET-OMat | PBE | I4/mcm | 9.17 | −0.450 | −41", "MACE-MPA-0 | PBE | I4/mcm | 9.16 | −0.422 | −6", "Each potential's energies are on its own scale. It relaxed the elements too, and the listed phases that were likeliest to compete: 3 compounds of other formulas. In PET-OMATPES the energy above these competing phases is −12 meV per atom, which is the height above the mixture.", "PET-MAD is left out, since it learned from calculations without spin. Given the above, the following numbers count as no result, and can be far off. PET-MAD gave a volume of 9.00 Å³ per atom, a formation energy of −0.465 eV per atom and a height of −37 meV per atom above the lowest mixture.", "In each potential, the lowest mixture is 94% Cr₃B₂ (structure by analogy, space group P4/mbm) and 6% elemental Cr (space group Im-3m), by atoms.", "Relaxing the crystal took 9 steps in PET-OMATPES (from PET-OMat's result), 9 steps in PET-OMat and 9 steps in MACE-MPA-0."]}, "run_times": {"this_calculation": ["The learned potentials MACE-MPA-0, PET-MAD, PET-OMat and PET-OMATPES, relaxation in each, 8 runs: from 21 s to 32 s (both of those: 16 atoms) on 4 vCPUs, summing to 3.5 min."]}}